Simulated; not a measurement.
{"formula": "YNbRh2Sb2", "space_group": "Pmn2_1", "property": "Pockels effect", "method": {"name": "r²SCAN perturbation theory for χ⁽²⁾, the Raman tensors, the Born charges and the vibrations at Γ, in a clamped cell at 0 K and at low optical frequency", "program": "The DFT code, with our own scripts for combining those by Veithen, Gonze and Ghosez's formula", "known_error": "In our tests on three crystals whose gaps in r²SCAN are under 1.5 eV, CdSe's r was 0.9 times the measured one, GaAs's 1.4 times, and CuCl's had the wrong sign."}, "notes": ["r is in Voigt's notation, with x, y and z along a, b and c. Symmetry gives the entries that aren't listed, and all change sign in the inverted crystal.", "Each largest value is over all polarisations of the light and directions of the field. The field's sense, which isn't given, is the one that makes r positive, and its parts' signs follow that.", "A field E changes the refractive index n by −n³rE/2.", "The values leave out spin–orbit coupling."], "caution": "The crystal's structure or ground state is in some doubt; see the notes after the results.", "values": {"largest_r_pm_per_V": 0.86, "largest_n3r_pm_per_V": 59.5, "largest_n3r_over_the_permittivity_along_the_field_pm_per_V": 2.58, "of_the_largest_r": {"light_polarised": "at θ = 44° from z and φ = 0° from x", "field": "at θ = 41° from z and φ = 0° from x", "electrons_part_pm_per_V": -0.12, "ions_part_pm_per_V": 0.98, "clamped_permittivity_along_the_field": 23.1, "vibrations_that_give_most": [{"frequency_cm-1": 210, "part_pm_per_V": 0.32, "kinetic_energy": "59% on Rh, 27% on Y and 11% on Sb"}, {"frequency_cm-1": 195, "part_pm_per_V": 0.28, "kinetic_energy": "52% on Rh, 28% on Nb and 16% on Sb"}, {"frequency_cm-1": 207, "part_pm_per_V": 0.2, "kinetic_energy": "37% on Rh, 34% on Nb and 21% on Sb"}]}, "r_pm_per_V": {"r23": -0.7, "r42": -0.69, "r33": 0.67, "r13": 0.63, "r51": 0.57}, "electrons_parts_pm_per_V": {"r23": 0.13, "r42": 0.13, "r33": 0.7, "r13": -0.39, "r51": -0.38}, "ions_parts_pm_per_V": {"r23": -0.83, "r42": -0.82, "r33": -0.03, "r13": 1.02, "r51": 0.95}, "refractive_indices_for_light_polarised": {"along a": 4.089, "along b": 4.073, "along c": 4.109}}, "structure": {"cell": {"a": 4.476, "b": 8.972, "c": 6.337}, "sites": [["Y", "2a", 0, 0.1236, 0], ["Nb", "2a", 0, 0.6208, 0.0142], ["Rh", "2a", 0, 0.3905, 0.2737], ["Rh", "2a", 0, 0.849, 0.2341], ["Sb", "2a", 0, 0.13, 0.4957], ["Sb", "2a", 0, 0.624, 0.523]], "relaxed_in": "r²SCAN", "starting_structure": "a calculated one from the Open Quantum Materials Database"}, "ground_state": {"method": "r²SCAN", "program": "dft", "energy_above_hull_meV_per_atom": 0, "magnetic_order": "none"}, "notes_on_the_results": {"notes": ["The electrons' response keeps r²SCAN's own gap, which is about 0.8 eV on its k-mesh, though a mesh can miss the band edges. The cell is clamped, as above its acoustic resonances, so the part that a piezoelectric strain adds is left out.", "The product n³r is largest for about the same light and field as r.", "The ratio of n³r to the clamped permittivity along the field is largest for about the same light and field as r.", "The remaining notes are on the crystal's structure and ground state.", "Without spin–orbit coupling, a narrow gap in r²SCAN of a compound of Sb, Te, Hg or Tl can be too wide as well as too narrow."]}, "run_times": {"this_property": ["r²SCAN DFPT Raman tensors and χ⁽²⁾ with their ground state (12 atoms, 60 k-points, 192-point k-mesh for the density and further k-points of its own for the field's response): 7.8 min on 16 vCPUs (Intel Xeon).", "r²SCAN DFPT Γ-point phonons, permittivity and Born charges with their ground state (12 atoms, 96 k-points, further k-points of its own for the field's response): 4.3 min on 16 vCPUs (Intel Xeon).", "Together these used 3.2 vCPU-hours."]}}